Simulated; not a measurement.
{"formula": "Hf3.75Sc1.25Ga3", "space_group": "P6_3/mcm", "property": "random alloy", "of": {"alloy": "(Hf1-xScx)5Ga3", "x": 0.25}, "method": {"name": "r²SCAN on a special quasirandom cell of 64 atoms, at 0 K and without the entropy of mixing", "program": "The DFT code, and icet 4.0 for the arrangement", "known_error": "We have no test on such alloys, and in our tests on eight alloys of two metals, the mixing energy missed the measured or fitted one by 17 meV per atom on average, and by 48 in Cu–Au."}, "notes": ["Sc is spread evenly over 2 kinds of site, though real atoms may prefer one."], "values": {"mixing_energy_meV_per_atom": 8.8, "interaction_parameter_eV_per_shared_site": 0.075, "formation_energy_eV_per_atom": -0.523, "net_spin_moment_μB_per_atom": 0.01, "density_g_per_cm3": 9.82, "volume_Å3_per_atom": 19.75, "volume_above_vegards_law_percent": -0.5}, "structure": {"cell": {"a": 7.95, "c": 5.775}, "sites": [[{"Hf": 0.75, "Sc": 0.25}, "4d", "1/3", "2/3", 0], [{"Hf": 0.75, "Sc": 0.25}, "6g", 0.2399, 0, 0.25], ["Ga", "6g", 0.6046, 0, 0.25]], "relaxed_in": "r²SCAN", "starting_structure": "one between the relaxed Hf5Ga3 and Sc5Ga3, both begun in the structure of Hf5Ga3, which is a measured one from the Crystallography Open Database"}, "ground_state": {"method": "r²SCAN", "program": "dft", "energy_above_hull_meV_per_atom": 17}, "notes_on_the_results": {"notes": ["By a learned potential, Sc5Ga3 would distort in this structure and gain 8 meV per atom. Its energy and volume leave that out, while the alloy's cell was free to distort, so the mixing energy may be too low, and the departure from Vegard's law may be the distortion's.", "Among measured and predicted phases the hull is of Hf5Ga3 (P6_3/mcm), Sc3Ga2 (I4/mcm) and Hf2Ga (I4/mcm), and lies 8 meV per atom below the end members in this structure, from which the mixing energy is taken.", "The mixing energy takes the end members on the cell's own k-points, and would be 8.6 meV per atom with them on their usual meshes. In our tests on small cells of metals, the k-points left errors of up to 4 meV per atom in the mixing energy.", "The cell's spins were started in the ferromagnetic order that was found for Hf5Ga3. No other start was tried, so a lower state may exist, and a real alloy's spins may be disordered. The mixing energy is taken from each end member's own lowest state, which for Sc5Ga3 has no moments.", "The structure is the supercell's average, in Hf5Ga3's symmetry, and the atoms lie up to 0.14 Å from its sites. A learned potential took the relaxation's first steps, and DFT finished it.", "The formation energy is relative to hcp Hf, hcp Sc (ferromagnetic in r²SCAN, unlike the real metal; the moments lower that metal by about 40 meV per Sc atom) and α-Ga."]}, "run_times": {"this_property": ["r²SCAN single point, 7 runs (16 atoms): from 20 s (150 k-points, light settings) to 64 s (150 k-points, spin-polarised, light settings) on 4 vCPUs (AMD EPYC), summing to 5.1 min.", "r²SCAN single point, 22 runs: from 14 s (16 atoms, 150 k-points, spin-polarised, light settings) to 4.1 min (32 atoms, 108 k-points, spin-polarised, light settings) on 16 vCPUs (AMD EPYC), summing to 30 min.", "r²SCAN relaxation, 3 runs (4 steps): from 12 s (16 atoms, 175 k-points) to 5.0 min (32 atoms, 216 k-points, spin-polarised) on 16 vCPUs (AMD EPYC), summing to 6.9 min.", "r²SCAN single point with band energies (16 atoms, 432 k-points, bands at 96 k-points, spin-polarised): 70 s on 16 vCPUs (AMD EPYC).", "r²SCAN single point with density of states (16 atoms, 80 k-points, 640-point k-mesh for the density of states, spin-polarised): 22 s on 16 vCPUs (AMD EPYC).", "r²SCAN+SOC single point with density of states, 3 runs (16 atoms, 80 k-points, 640-point k-mesh for the density of states): 7.7 to 19 min each on 16 vCPUs (AMD EPYC), summing to 35 min.", "The learned potential PET-MAD, first guess at the structure, which DFT may not use (16 atoms): 14 s on 4 vCPUs (AMD EPYC).", "r²SCAN single point, 9 runs (16 atoms): from 22 s (150 k-points, light settings) to 2.1 min (150 k-points, spin-polarised, light settings) on 4 vCPUs (Intel Xeon), summing to 7.5 min.", "r²SCAN single point, 12 runs: from 19 s (16 atoms, 150 k-points, spin-polarised, light settings) to 1.8 h (64 atoms, 84 k-points, spin-polarised) on 16 vCPUs (Intel Xeon), summing to 2.2 h.", "r²SCAN relaxation, 2 runs (16 atoms, 150 k-points, spin-polarised, 5 steps): 38 to 62 s each on 16 vCPUs (Intel Xeon).", "r²SCAN relaxation, 2 runs (64 atoms, 40 k-points, spin-polarised, 5 steps): 28 to 36 min each on 32 vCPUs (Intel Xeon).", "r²SCAN single point with band energies (16 atoms, 175 k-points, bands at 78 k-points): 17 s on 16 vCPUs (Intel Xeon).", "The learned potential PET-OMat, relaxations of the shaken end members, with the choice of their supercell (64 atoms): 31 s on 4 vCPUs (Intel Xeon).", "icet and the learned potential PET-OMat, search for a special quasirandom structure, and its relaxation to start DFT from (64 atoms): 32 s on 4 vCPUs (Intel Xeon).", "Together these used 89 vCPU-hours.", "Of these, the runs added for a random alloy's supercell (methods run: r²SCAN, a learned potential) used 80 vCPU-hours.", "A calculation may also rest on runs that weren't added for it.", "Its runs, timed or not, include those on its pure end members."]}}